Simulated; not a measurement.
{"formula": "Hf2ON2", "space_group": "P1", "property": "refractive index and optical absorption", "method": {"name": "r²SCAN by independent particles, moved to HSE06's gap, without excitons, local fields, phonons or spin–orbit coupling", "program": "dft", "known_error": "In our tests on 54 crystals with direct gaps over 1.2 eV, it missed the refractive index measured below the gap by 3% on average, while Abbe numbers were about a quarter too high, and absorption near the edge was often only half the measured."}, "notes": ["The onsets share the error of HSE06's gap. In our tests on 150 semiconductors to which it gave 1 to 4 eV, HSE06 missed the measured gap by 0.3 eV on average, and was up to about 1 eV too narrow in ionic ones.", "The remaining notes are on the crystal's structure and ground state.", "The gap in r²SCAN is typically 20 to 30% too narrow, by our tests."], "values": {"refractive_index_at_long_wavelengths": 2.48, "electronic_permittivity": 6.14, "refractive_index_at_589_nm": 2.58, "refractive_index_at_589_nm_by_polarisation": {"at 41° from c": 2.55, "at 29° from a": 2.58, "at 53° from c": 2.6}, "birefringence_at_long_wavelengths": 0.042, "birefringence_at_589_nm": 0.049, "abbe_number": 20, "onset_of_direct_absorption_at_1_per_μm_eV": 3.69, "onset_above_band_gap_eV": 0.53, "onset_of_direct_absorption_at_10_per_μm_eV": 4.21, "direct_absorption_at_589_nm_per_μm": 0, "efficiency_of_an_ideal_solar_cell_0.5_μm_thick_by_direct_absorption_percent": 1.1}, "structure": {"cell": {"a": 8.692, "b": 8.702, "c": 8.705, "alpha": 109.54, "beta": 109.41, "gamma": 109.31}, "sites": [["Hf", "1a", 0, 0, 0], ["Hf", "1a", 0.0002, 0.4879, 0.497], ["Hf", "1a", 0.032, 0.7676, 0.3163], ["Hf", "1a", 0.2169, 0.7326, 0.03], ["Hf", "1a", 0.2413, 0.5242, 0.2772], ["Hf", "1a", 0.2448, 0.0278, 0.7818], ["Hf", "1a", 0.2865, 0.3187, 0.5285], ["Hf", "1a", 0.4685, 0.2746, 0.2464], ["Hf", "1a", 0.5013, 0.0604, 0.5618], ["Hf", "1a", 0.5041, 0.552, 0.059], ["Hf", "1a", 0.5346, 0.7651, 0.8109], ["Hf", "1a", 0.7181, 0.2423, 0.0348], ["Hf", "1a", 0.7454, 0.5043, 0.7716], ["Hf", "1a", 0.7649, 0.0345, 0.2818], ["Hf", "1a", 0.7951, 0.8094, 0.5278], ["Hf", "1a", 0.9764, 0.2831, 0.7531], ["O", "1a", 0.2468, 0.0622, 0.5514], ["O", "1a", 0.2661, 0.9864, 0.016], ["O", "1a", 0.4724, 0.976, 0.7654], ["O", "1a", 0.4737, 0.8029, 0.0368], ["O", "1a", 0.5311, 0.5584, 0.3357], ["O", "1a", 0.702, 0.0085, 0.5033], ["O", "1a", 0.7346, 0.7462, 0.7268], ["O", "1a", 0.9818, 0.7715, 0.0522], ["N", "1a", 0.0165, 0.7563, 0.5538], ["N", "1a", 0.0204, 0.0654, 0.7915], ["N", "1a", 0.0254, 0.2447, 0.5177], ["N", "1a", 0.207, 0.2504, 0.2416], ["N", "1a", 0.226, 0.4827, 0.0092], ["N", "1a", 0.2884, 0.5734, 0.5521], ["N", "1a", 0.2961, 0.8005, 0.3135], ["N", "1a", 0.4857, 0.2937, 0.0072], ["N", "1a", 0.5178, 0.5204, 0.8175], ["N", "1a", 0.5227, 0.2813, 0.5074], ["N", "1a", 0.7169, 0.2603, 0.2937], ["N", "1a", 0.7607, 0.2909, 0.8215], ["N", "1a", 0.7819, 0.7835, 0.2664], ["N", "1a", 0.7899, 0.0287, 0.0453], ["N", "1a", 0.9761, 0.4908, 0.2299], ["N", "1a", 0.9912, 0.5409, 0.7499]], "relaxed_in": "r²SCAN", "starting_structure": "a calculated one from the Materials Project"}, "ground_state": {"method": "r²SCAN", "program": "dft", "energy_above_hull_meV_per_atom": 2, "magnetic_order": "none"}, "notes_on_the_results": {"notes": ["Every transition is moved up by 0.74 eV, which makes the least direct gap 3.21 eV, as in HSE06. The band gap in HSE06 is 3.15 eV, and without phonons nothing is absorbed between the two.", "The transition across r²SCAN's least direct gap, at Γ, is weak: its Kane energy 2|p|²/m is 0.10 eV, as a mean over polarisations. The first transition at that point whose mean Kane energy is 1 eV or more lies 1.30 eV higher.", "Direct absorption that is under 1 per μm, but can still matter in a thick piece, begins at the least direct gap of 3.21 eV.", "Some polarisation reaches 1 per μm at 3.56 eV, and at 3.83 eV all of them do, a spread of 0.27 eV. The first polarisation lies at 47° from a and the last at 39° from b, 82° apart.", "Up to 10 eV, the mean ε₂, smoothed by 0.1 eV, has a peak of 7.1 at 7.1 eV.", "Sunlight (AM1.5G) offers 1.2 mA/cm² above the band gap of 3.15 eV, of which a film 500 nm thick on a mirror, with no reflection at its front, absorbs 0.4 by direct transitions. With only the radiative loss of a perfect absorber with that gap, a film's efficiency would be 1.1%."]}, "run_times": {"this_property": ["HSE06 single point with band energies (40 atoms, 3×3×3 k-mesh, bands at 9 k-points): 1.8 min on 32 vCPUs (AMD EPYC).", "r²SCAN single point with independent-particle optics (40 atoms, 48 k-points, 464 bands, k·p interpolation between the k-points): 2.9 min on 16 vCPUs (AMD EPYC).", "r²SCAN single point with independent-particle optics (40 atoms, 48 k-points, 1 k-point for the optics, 135 empty bands): 2.9 min on 16 vCPUs (Intel Xeon).", "Together these used 2.5 vCPU-hours."]}}